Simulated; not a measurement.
{"formula": "Cs3AlP2", "space_group": "P2_1/c", "property": "surface energy and band edges", "of": {"face": "(1 0 0)", "terminations": ["Cs, with Cs at 0.76 Å and Cs at 0.97 Å beneath it as cut", "Cs, with Cs at 1.25 Å and P at 1.76 Å beneath it as cut"]}, "method": {"name": "r²SCAN+rVV10 on a slab, with HSE06 for the band edges that are marked so", "program": "dft", "known_error": "In our tests on ten faces, ionisation energies were on average 0.4 eV off in HSE06 and 0.8 in r²SCAN, and up to 1.1 and 1.7 too low (MgO), and seven faces' affinities 0.3 and 0.4 eV off on average, and up to 0.9 and 1.2; the surface energy is untested."}, "notes": ["The band edges are the crystal's own, and leave out the face's states in the gap, which either side may hold.", "The slab's two sides differ, so its energy and stress are their means, and any pair of numbers is in the order of the terminations.", "The slab is bare and stoichiometric. A learned potential (PET-OMat) chose its cut and starting positions, from which r²SCAN+rVV10 relaxed it, with its middle held. A reconstruction may have been missed.", "The remaining notes are on the crystal's structure and ground state.", "The gap in r²SCAN+rVV10 is typically 20 to 30% too narrow, by our tests."], "caution": "Some of these results are doubtful; see the notes after them.", "values": {"mean_surface_energy_J_per_m2": 0.33, "ionisation_energy_eV": [1.85, 2.11], "electron_affinity_eV": [0.45, 0.71], "ionisation_energy_hse06_eV": [2.1, 2.35], "electron_affinity_hse06_eV": [0.28, 0.53], "filled_surface_states_above_valence_top_eV": 0.27, "empty_surface_states_below_conduction_bottom_eV": 0.36, "mean_tensile_surface_stress_averaged_over_directions_N_per_m": 0.3, "outer_atoms_move_out_from_slab_middle_A": [{"Cs": -0.22}, {"Cs": -0.6}]}, "structure": {"cell": {"a": 11.157, "b": 8.613, "c": 18.896, "beta": 99.35}, "sites": [["Cs", "4e", 0.0827, 0.0531, 0.2463], ["Cs", "4e", 0.1522, 0.5184, 0.968], ["Cs", "4e", 0.2659, 0.0808, 0.922], ["Cs", "4e", 0.2901, 0.1224, 0.6623], ["Cs", "4e", 0.3593, 0.737, 0.2887], ["Cs", "4e", 0.3783, 0.5639, 0.6134], ["Al", "4e", 0.0445, 0.6131, 0.5539], ["Al", "4e", 0.4647, 0.0528, 0.4274], ["P", "4e", 0.0511, 0.1576, 0.0639], ["P", "4e", 0.1063, 0.7102, 0.1391], ["P", "4e", 0.404, 0.1373, 0.3139], ["P", "4e", 0.4929, 0.7048, 0.9687]], "relaxed_in": "r²SCAN+rVV10", "starting_structure": "a measured one from the Crystallography Open Database", "slab": {"atoms": 96, "thickness_A": 22.0, "surface_cell": {"a": 8.61, "b": 18.9, "gamma": 90.0}}}, "ground_state": {"method": "r²SCAN+rVV10", "program": "dft", "energy_above_hull_meV_per_atom": 1, "magnetic_order": "none"}, "notes_on_the_results": {"notes": ["Relaxing forms new Cs–Cs bonds of 3.62 Å in place of severed ones.", "It moves Cs atoms by up to 2.3 Å, so the values are of a face that has rearranged, and may no longer end as it was cut.", "The lowest of the face's empty states lies only 0.82 eV under the lower of the two vacuum levels. If it's on that side, it may reach well outside the face.", "The cut breaks 9.8 Cs–P (3.51 to 4.09 Å) bonds per nm², besides 4.9 Cs–Cs (3.84 to 4.13 Å), 3.7 Cs–Al (3.73 to 3.85 Å) and 2.5 Cs–P (4.12 to 4.13 Å) contacts, for the two new faces together.", "Another cut of this face gives 0.33 J/m², as the mean of its two sides.", "The remaining notes are on the crystal's structure and ground state.", "Learned potentials relaxed some other structures of this formula and put them higher, and DFT didn't calculate them, so one may still be lower."]}, "run_times": {"this_property": ["The learned potential PET-OMat, first guess at the structure, which DFT may not use (48 atoms): 13 s on 4 vCPUs (AMD EPYC).", "The learned potential PET-OMat, screening and relaxations of candidate slabs, 4 runs: from 2.0 min (at most 128 atoms, 1 face) to 15 min (at most 128 atoms, 13 faces) on 16 vCPUs, summing to 24 min.", "r²SCAN+rVV10 relaxation in a fixed cell, 8 runs (cell with vacuum): from 41 s (48 atoms, 2 k-points, 5 steps) to 5.0 min (96 atoms, 6 k-points, 9 steps) on 16 vCPUs, summing to 18 min.", "r²SCAN+rVV10 single point, 18 runs: from 11 s (48 atoms, 2 k-points, cell with vacuum) to 2.4 min (96 atoms, 8 k-points, cell with vacuum) on 16 vCPUs, summing to 18 min.", "r²SCAN+rVV10 single point with band energies, 6 runs: from 16 s (48 atoms, 4 k-points, bands at 1 k-point) to 3.2 min (96 atoms, 12 k-points, bands at 14 k-points, cell with vacuum) on 16 vCPUs, summing to 13 min.", "HSE06 single point with band energies (48 atoms, 4 k-points, bands at 1 k-point): 64 s on 32 vCPUs (Intel Xeon).", "HSE06 single point, 4 runs (48 atoms, cell with vacuum): from 77 s (2 k-points) to 2.7 min (4 k-points) on 16 vCPUs, summing to 7.3 min.", "Together these used 22 vCPU-hours.", "These runs were for 4 cuts of its faces together."]}}